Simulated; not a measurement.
{"formula": "Sr3Ca5Mn8O24", "space_group": "P4/mmm", "property": "effective masses", "method": {"name": "r²SCAN+U without spin–orbit coupling or phonons, as the bare bands' conductivity masses, averaged over each edge's carriers at 300 K", "program": "The DFT code and BoltzTraP2 26.3.1", "known_error": "We have no test on magnets, whose masses depend strongly on the functional and the U."}, "notes": ["A carrier's mass is the harmonic mean over directions.", "The distance to the next band is the least at one k-point, among the states within 0.1 eV of the edge.", "The moments are held in their order, which a real crystal may have lost at 300 K. Another order, even of nearly the same energy, can halve or double a heavy mass.", "The calculated cell is nearly 4 copies of a smaller one. That folds the bands, so the next band can be the same one, brought from another wavevector.", "These masses can depend strongly on the U, and with the same U two codes differed by a quarter in one of our tests. Real carriers in such a crystal may hop as small polarons, which are left out.", "The remaining notes are on the crystal's structure and ground state.", "In our tests on oxides, the gap in r²SCAN with a U missed measured ones by 0.5 eV on average, and was about as often too wide as too narrow.", "r²SCAN+U can choose the wrong magnetic order, or give one to a crystal that really has none."], "caution": "Some of these results are doubtful; see the notes after them.", "structure": {"cell": {"a": 7.54, "c": 7.446}, "sites": [["Sr", "1a", 0, 0, 0], ["Sr", "2f", 0, 0.5, 0], ["Ca", "1b", 0, 0, 0.5], ["Ca", "1c", 0.5, 0.5, 0], ["Ca", "1d", 0.5, 0.5, 0.5], ["Ca", "2e", 0, 0.5, 0.5], ["Mn", "8r", 0.2517, 0.2517, 0.2527], ["O", "4j", 0.2282, 0.2282, 0], ["O", "4k", 0.2808, 0.2808, 0.5], ["O", "8s", 0.2526, 0, 0.2844], ["O", "8t", 0.2536, 0.5, 0.2243]], "relaxed_in": "r²SCAN+U (U = 1.7 eV on Mn)", "starting_structure": "a calculated one from the Materials Project"}, "values": {"electron_mass_mₑ": 0.48, "electron_masses_by_direction_mₑ": {"in the ab plane": 0.57, "along c": 0.37}, "electron_density_of_states_mass_mₑ": 3.0, "effective_density_of_conduction_states_at_300_K_per_cm3": 1.3e+20, "distance_to_the_next_conduction_band_of_its_spin_eV": 0.0, "hole_mass_mₑ": 1.4, "hole_masses_by_direction_mₑ": {"in the ab plane": 0.96, "along c": 8.1}, "hole_density_of_states_mass_mₑ": 1.8, "effective_density_of_valence_states_at_300_K_per_cm3": 6e+19, "distance_to_the_next_valence_band_of_its_spin_eV": 0.0}, "ground_state": {"method": "r²SCAN+U", "program": "dft", "energy_above_hull_meV_per_atom": 44, "magnetic_order": "antiferromagnetic"}, "notes_on_the_results": {"notes": ["Three bands of one spin meet at the conduction bottom, to within 5 meV.", "The gap of these bands, 1.05 eV, is well under HSE06's, 2.11, but HSE06 can overstate the gaps of such compounds, so either may be the nearer."]}, "run_times": {"this_property": ["r²SCAN+U single point with band energies, 7 runs (40 atoms, 5×5×5 k-mesh, spin-polarised): from 21 s (bands at 1 k-point) to 11 min (bands at 320 k-points) on 16 vCPUs, summing to 28 min.", "BoltzTraP2, band interpolation and Boltzmann transport (40 atoms, 26 bands, 594 irreducible k-points): 11 s on 4 vCPUs (AMD EPYC).", "Together these used 7.6 vCPU-hours."]}}